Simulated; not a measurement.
{"formula": "C14H9Cl2NO5", "space_group": "P-1", "property": "orbital make-up of the electronic states", "method": {"name": "r²SCAN+rVV10, with Löwdin's projections of the states", "program": "our DFT code", "known_error": "In our tests on 61 crystals, our DFT code and VASP agreed within 0.05 eV on a centre and 1 point on a share nine times in ten, but another choice of orbitals often changes a share by 10 to 60% of itself, and typically moves a centre by 0.1 eV, or by 0.3 for an early metal's d and 0.7 for a metal's p."}, "notes": ["Our DFT code projects the states on free atoms' orbitals, made orthogonal by Löwdin's method, and our own script averages over energy, so counts and shares are approximate.", "A shell's centre is the mean energy of the middle 80% of its filled states, over all its element's atoms, and its marks are the means around their 10% and 90% points. Its count includes its share of the bonds, so a formally empty shell has one too.", "What a shell has below the lowest energy that is counted, as in the 2s bands of N, O and F, is left out, so its count can be short.", "Energies are from the valence-band top, and states are counted down to −12 eV. A shell may have gaps between its marks, so its centre is a mean and needn't be a level. Weight in a distant band can pull a mark far out, and the centre too.", "The shares of the highest filled and the lowest empty state are means over any states that are degenerate with them. Those within 0.3 eV can differ, since a flatter band nearby can outweigh that state.", "The rest of the states lies in shells that aren't named, such as most elements' outer s, or in no orbital, as between the atoms.", "The remaining notes are on the crystal's structure and ground state.", "In a crystal of molecules, the gap in r²SCAN+rVV10 was typically 35 to 45% narrower than by G₀W₀ in our tests."], "structure": {"cell": {"a": 8.465, "b": 9.695, "c": 10.322, "alpha": 62.66, "beta": 68.4, "gamma": 69.96}, "sites": [["C", "2i", 0.0008, 0.2436, 0.0883], ["C", "2i", 0.0142, 0.5826, 0.7544], ["C", "2i", 0.1335, 0.3016, 0.2225], ["C", "2i", 0.1408, 0.2159, 0.1428], ["C", "2i", 0.1475, 0.645, 0.8822], ["C", "2i", 0.1428, 0.1518, 0.5285], ["C", "2i", 0.1573, 0.5567, 0.8044], ["C", "2i", 0.1561, 0.0884, 0.6751], ["C", "2i", 0.2773, 0.2191, 0.4125], ["C", "2i", 0.3013, 0.092, 0.7054], ["C", "2i", 0.3418, 0.6805, 0.2778], ["C", "2i", 0.4215, 0.2263, 0.443], ["C", "2i", 0.4179, 0.8106, 0.3827], ["C", "2i", 0.4338, 0.1644, 0.59], ["H", "2i", 0.006, 0.1791, 0.0243], ["H", "2i", 0.0309, 0.146, 0.5054], ["H", "2i", 0.0551, 0.0338, 0.7674], ["H", "2i", 0.2577, 0.1288, 0.1228], ["H", "2i", 0.2707, 0.466, 0.7856], ["H", "2i", 0.2461, 0.6322, 0.3819], ["H", "2i", 0.2803, 0.7895, 0.1996], ["H", "2i", 0.4086, 0.594, 0.2253], ["H", "2i", 0.4784, 0.7171, 0.6494], ["O", "2i", 0.1875, 0.9759, 0.9606], ["O", "2i", 0.2666, 0.8633, 0.4298], ["O", "2i", 0.2798, 0.2806, 0.2643], ["O", "2i", 0.4611, 0.9821, 0.8802], ["O", "2i", 0.4753, 0.7116, 0.3105], ["N", "2i", 0.3175, 0.0126, 0.8587], ["Cl", "2i", 0.0192, 0.4638, 0.6693], ["Cl", "2i", 0.3243, 0.6131, 0.9467]], "relaxed_in": "r²SCAN+rVV10", "starting_structure": "a measured one from the Crystallography Open Database"}, "values": {"filled_shells": {"C 2p": {"electrons_per_atom": 2.6, "centre_eV": -4.93, "lower_mark_eV": -9.4, "upper_mark_eV": -0.9}, "H 1s": {"electrons_per_atom": 0.7, "centre_eV": -5.53, "lower_mark_eV": -9.7, "upper_mark_eV": -2.9}, "O 2p": {"electrons_per_atom": 4.3, "centre_eV": -3.84, "lower_mark_eV": -8.2, "upper_mark_eV": -1.1}, "N 2p": {"electrons_per_atom": 1.8, "centre_eV": -7.82, "lower_mark_eV": -8.5, "upper_mark_eV": -6.1}, "Cl 3p": {"electrons_per_atom": 5.0, "centre_eV": -3.06, "lower_mark_eV": -6.4, "upper_mark_eV": -1.2}}, "shares_within_0.3_eV_of_the_valence_band_top_percent": {"C 2p": 65, "Cl 3p": 18, "O 2p": 15, "the rest": 2}, "shares_within_0.3_eV_of_the_conduction_band_bottom_percent": {"O 2p": 44, "C 2p": 28, "N 2p": 25, "the rest": 3}, "shares_of_the_highest_filled_state_percent": {"C 2p": 67, "O 2p": 17, "Cl 3p": 14, "the rest": 2}, "shares_of_the_lowest_empty_state_percent": {"O 2p": 43, "C 2p": 28, "N 2p": 26, "the rest": 3}}, "ground_state": {"method": "r²SCAN+rVV10", "program": "our DFT code", "energy_above_hull_meV_per_atom": 394, "magnetic_order": "none"}, "notes_on_the_results": {"notes": ["The remaining notes are on the crystal's structure and ground state.", "Its volume ends 5% smaller than in the measured structure from which it began. The calculation leaves out thermal and zero-point expansion."]}, "run_times": {"this_property": ["Our DFT code, r²SCAN+rVV10 single point with density of states (62 atoms, 36 k-points, 392-point k-mesh for the density of states): 6.0 min on 16 vCPUs (Intel Xeon)."]}}